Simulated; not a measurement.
{"formula": "Ru2TaIn", "space_group": "P4/mmm", "property": "plasma frequency and Fermi velocity", "method": {"name": "r²SCAN", "program": "The DFT code and BoltzTraP2 26.3.1", "known_error": "In our tests on 28 metals, its plasma frequencies missed the measured ones by 13% in the median and were mostly too high, most of all in the magnets Fe and FeSn, at 1.7 and 2.6 times the measured."}, "notes": ["BoltzTraP2 interpolated the bands from 4851 irreducible k-points. The sums over the Fermi surface are at 300 K, without spin–orbit coupling. The plasma frequency is Drude's, unscreened. All electrons are taken to have one mean free path λ, which isn't calculated. Correlations that make electrons heavier are left out."], "structure": {"cell": {"a": 3.184, "c": 6.347}, "sites": [["Ru", "2g", 0, 0, 0.2332], ["Ta", "1c", 0.5, 0.5, 0], ["In", "1d", 0.5, 0.5, 0.5]], "relaxed_in": "r²SCAN", "starting_structure": "a calculated one from the Open Quantum Materials Database"}, "values": {"plasma_frequency_eV": 2.03, "rms_fermi_velocity_1e5_m_per_s": 2.94, "resistivity_times_mean_free_path_1e-16_ohm_m2": 43.2, "lowest_plasma_frequency_eV": 1.07, "highest_plasma_frequency_eV": 2.37, "resistivity_times_mean_free_path_along_best_axis_1e-16_ohm_m2": 32.8, "resistivity_times_mean_free_path_along_worst_axis_1e-16_ohm_m2": 117}, "ground_state": {"method": "r²SCAN", "program": "dft", "energy_above_hull_meV_per_atom": 16, "magnetic_order": "none"}, "notes_on_the_results": {"notes": ["The plasma frequency is 2.37 eV in the ab plane and 1.07 along c, with a root mean square of 2.03. On their own k-mesh, these sums have 0.29 states per eV and atom at the Fermi level.", "The resistivity times λ is 32.8 × 10⁻¹⁶ Ω m² in the ab plane and 117 along c, with a harmonic mean of 43.2.", "The remaining notes are on the crystal's structure and ground state.", "The crystal lies 16 meV per atom above another structure of this formula, one from the Materials Project in space group Fm-3m."]}, "run_times": {"this_property": ["r²SCAN single point with band energies, 7 runs (4 atoms, 648 k-points): from 7 s (bands at 126 k-points) to 15 s (bands at 720 k-points) on 4 vCPUs (AMD EPYC), summing to 79 s.", "r²SCAN single point with band energies, 3 runs (4 atoms, 648 k-points): from 10 s (bands at 2,425 k-points) to 14 s (bands at 2,426 k-points) on 16 vCPUs (AMD EPYC), summing to 37 s.", "BoltzTraP2, band interpolation and Boltzmann transport, 4 runs (4 atoms, 5 bands): from 7 s (126 irreducible k-points) to 22 s (1,800 irreducible k-points) on 4 vCPUs (AMD EPYC), summing to 47 s.", "BoltzTraP2, band interpolation and Boltzmann transport (4 atoms, 5 bands, 4,851 irreducible k-points): 2.0 min on 32 vCPUs (AMD EPYC).", "Together these used 83 vCPU-minutes."]}}